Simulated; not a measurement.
{"formula": "AcBi2O4At", "space_group": "P4/mmm", "property": "spin–orbit splittings at the band edges", "method": {"name": "r²SCAN with spin–orbit coupling", "program": "dft", "known_error": "In our tests on 11 semiconductors with no atom heavier than tellurium, r²SCAN's split-off energies were typically 5% under the measured ones (in Carrier and Wei, arXiv:cond-mat/0403409), while its gaps are usually too narrow, and its spin splittings have had only one test against measurement (Sakano et al., arXiv:1205.3005)."}, "notes": ["The bands, and so the gap, were made self-consistent with spin–orbit coupling, with no atom moved.", "The crystal has an inversion, which with time reversal keeps every level twofold, so no band's spins are split.", "The remaining notes are on the crystal's structure and ground state.", "Nearly all the compounds of At from which the hull is built are copies of like elements' compounds, so a missing competing phase is likelier than usual.", "Spin–orbit coupling, left out unless a result names it, is strong in At. In our r²SCAN tests it raised four astatides' formation energies by 0.2 eV per At atom, lowered KAtF₄'s by as much, and narrowed the astatides' gaps by up to 0.9 eV.", "The ground state's two gaps alone don't show whether spin–orbit coupling has inverted the bands.", "With spin–orbit coupling a gap in r²SCAN is usually too narrow, unless the bands are inverted, so it needn't be nearer the real one than the gap without."], "caution": "Some of these results are doubtful; see the notes after them.", "structure": {"cell": {"a": 4.073, "c": 10.04}, "sites": [["Bi", "2g", 0, 0, 0.2597], ["Ac", "1c", 0.5, 0.5, 0], ["O", "4i", 0, 0.5, 0.1578], ["At", "1d", 0.5, 0.5, 0.5]], "relaxed_in": "r²SCAN", "starting_structure": "a guess, made by putting other elements into another crystal's structure, with its cell estimated from like compounds, by learned potentials and a fit to DFT's volumes"}, "values": {"r²SCAN_gap_without_the_coupling_eV": 0.77, "r²SCAN_gap_with_the_coupling_eV": 0.21, "valence_top_at": "Γ", "conduction_bottom_at": "Γ", "valence_spin_splitting_meV": 0, "valence_spin_splitting_coefficient_α_eV_Å": 0, "conduction_spin_splitting_meV": 0, "conduction_spin_splitting_coefficient_α_eV_Å": 0}, "ground_state": {"method": "r²SCAN", "program": "dft", "energy_above_hull_meV_per_atom": 0, "magnetic_order": "none"}, "notes_on_the_results": {"notes": ["In so narrow a gap the coupling may have inverted the bands, which this calculation doesn't check.", "Without the coupling, the valence edge at X has three levels within 1.37 eV. With it, the second pair of levels there lies 1.02 eV lower than the first, and the third 1.67 eV lower. The closest fit to one threefold level has a split-off energy of 707 meV. That doesn't count as a value, since levels so far apart may be unrelated, and fit by chance.", "Without the coupling, the conduction edge isn't a threefold level that lies clear of the other bands, so it gets no split-off energy.", "The remaining notes are on the crystal's structure and ground state.", "At its size, the gap in r²SCAN is typically 20 to 40% too narrow, by our tests, and can be under half the real one."]}, "run_times": {"this_property": ["r²SCAN+SOC single point with band energies (8 atoms, 100 k-points, with a search for the band edges over many further k-points): 71 s on 16 vCPUs (Intel Xeon)."]}}